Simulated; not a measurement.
{"formula": "ZrCuAu2", "space_group": "Pmmn", "property": "orbital make-up of the electronic states", "method": {"name": "r²SCAN, with Löwdin's projections of the states", "program": "our DFT code", "known_error": "In our tests on 61 crystals, our DFT code and VASP agreed within 0.05 eV on a centre and 1 point on a share nine times in ten, but another choice of orbitals often changes a share by 10 to 60% of itself, and typically moves a centre by 0.1 eV, or by 0.3 for an early metal's d and 0.7 for a metal's p."}, "notes": ["Our DFT code projects the states on free atoms' orbitals, made orthogonal by Löwdin's method, and our own script averages over energy, so counts and shares are approximate.", "A shell's centre is the mean energy of the middle 80% of its filled states, over all its element's atoms, and its marks are the means around their 10% and 90% points. Its count includes its share of the bonds, so a formally empty shell has one too.", "Energies are from the Fermi level, and states are counted down to −12 eV, or −17 for Zr 4d. A shell may have gaps between its marks, so its centre is a mean and needn't be a level. Weight in a distant band can pull a mark far out, and the centre too.", "Densities of states are of both spins, and are converged to about 5%, except beside narrow peaks and in dips. Those at the Fermi level are averaged over about 0.1 eV, so beside a steep edge they take in its tail.", "The rest of the states lies in shells that aren't named, such as most elements' outer s, or in no orbital, as between the atoms. Most metals' empty p shells aren't projected on, so their neighbours' counts and shares take in part of that weight.", "These states are calculated without spin–orbit coupling, which would split Au 5d."], "structure": {"origin_choice": 2, "cell": {"a": 4.728, "b": 6.088, "c": 4.744}, "sites": [["Zr", "2a", 0.25, 0.25, 0.1636], ["Cu", "2b", 0.25, 0.75, 0.1809], ["Au", "4e", 0.25, 0.5089, 0.6772]], "relaxed_in": "r²SCAN", "starting_structure": "a calculated one from the Alexandria database"}, "values": {"filled_shells": {"Zr 4d": {"electrons_per_atom": 3.2, "centre_eV": -2.91, "lower_mark_eV": -6.5, "upper_mark_eV": -0.3}, "Cu 3d": {"electrons_per_atom": 9.7, "centre_eV": -2.87, "lower_mark_eV": -4.2, "upper_mark_eV": -2.3}, "Au 5d": {"electrons_per_atom": 9.6, "centre_eV": -5.27, "lower_mark_eV": -6.5, "upper_mark_eV": -3.4}}, "states_at_the_fermi_level_per_eV_per_atom": 0.45, "mean_states_per_eV_per_atom_in_ranges_from_the_fermi_level": {"−1.5 to 0 eV": 0.44, "−0.3 to 0 eV": 0.43, "0 to 0.3 eV": 0.44, "0 to 1.5 eV": 0.45}, "shares_at_the_fermi_level_percent": {"Zr 4d": 58, "Au 5d": 11, "Cu 3d": 4, "the rest": 28}, "states_at_the_fermi_level_per_eV_per_atom_of_its_element": {"Zr 4d": 1.04, "Cu 3d": 0.075, "Au 5d": 0.095}}, "ground_state": {"method": "r²SCAN", "program": "our DFT code", "energy_above_hull_meV_per_atom": 46, "magnetic_order": "none"}, "notes_on_the_results": {"notes": ["Within 1.5 eV of the Fermi level the density of states, per eV and atom and averaged over about 0.1 eV, is highest (0.62) at the upper end of that range. Within 1.5 eV of the Fermi level it is lowest (0.31) at +0.75 eV."]}, "run_times": {"this_property": ["Our DFT code, r²SCAN single point with density of states (8 atoms, 384 k-points, 2,156-point k-mesh for the density of states): 15 s on 16 vCPUs (AMD EPYC)."]}}